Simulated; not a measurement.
{"formula": "Li2BaPtCl8", "space_group": "P-1", "property": "spin–orbit splittings at the band edges", "method": {"name": "r²SCAN with spin–orbit coupling", "program": "dft", "known_error": "In our tests on 11 semiconductors with no atom heavier than tellurium, r²SCAN's split-off energies were typically 5% under the measured ones (in Carrier and Wei, arXiv:cond-mat/0403409), while its gaps are usually too narrow, and its spin splittings have had only one test against measurement (Sakano et al., arXiv:1205.3005)."}, "notes": ["The bands, and so the gap, were made self-consistent with spin–orbit coupling, with no atom moved.", "The crystal has an inversion, which with time reversal keeps every level twofold, so no band's spins are split.", "Coordinates of k are in the reciprocal axes of the conventional cell.", "The remaining notes are on the crystal's structure and ground state.", "In our tests on compounds of Rh, Ir, Pd, Pt or Au with oxygen or a halogen, the gap in r²SCAN+rVV10 was typically 30 to 50% narrower than HSE06's, which may itself be too wide."], "values": {"r²SCAN_gap_without_the_coupling_eV": 1.67, "r²SCAN_gap_with_the_coupling_eV": 1.71, "valence_top_at": "zone-boundary point k = (0.5, 0.5, 0.5)", "conduction_bottom_at": "Γ", "valence_spin_splitting_meV": 0, "valence_spin_splitting_coefficient_α_eV_Å": 0, "conduction_spin_splitting_meV": 0, "conduction_spin_splitting_coefficient_α_eV_Å": 0}, "structure": {"cell": {"a": 5.963, "b": 6.527, "c": 7.775, "alpha": 72.35, "beta": 84.08, "gamma": 87.48}, "sites": [["Li", "2i", 0.4839, 0.5178, 0.7932], ["Ba", "1a", 0, 0, 0], ["Pt", "1g", 0, 0.5, 0.5], ["Cl", "2i", 0.0565, 0.5167, 0.7879], ["Cl", "2i", 0.1848, 0.8266, 0.3751], ["Cl", "2i", 0.3295, 0.2963, 0.5016], ["Cl", "2i", 0.484, 0.777, 0.9453]], "relaxed_in": "r²SCAN+rVV10", "starting_structure": "a calculated one from the Alexandria database"}, "ground_state": {"method": "r²SCAN+rVV10", "program": "dft", "energy_above_hull_meV_per_atom": 75, "magnetic_order": "none"}, "notes_on_the_results": {"notes": ["Without the coupling, neither edge is a threefold level that lies clear of the other bands, so no split-off energy is given."]}, "run_times": {"this_property": ["r²SCAN single point (12 atoms, 36 k-points): 4 s on 4 vCPUs (AMD EPYC).", "r²SCAN single point (12 atoms, 144 k-points): 21 s on 16 vCPUs (Intel Xeon).", "r²SCAN single point with band energies (12 atoms, 36 k-points, bands at 101 k-points): 6 s on 16 vCPUs (AMD EPYC).", "r²SCAN single point with band energies (12 atoms, 36 k-points, bands at 29 k-points): 6 s on 4 vCPUs (AMD EPYC).", "r²SCAN+SOC single point with band energies (12 atoms, 36 k-points, with a search for the band edges over many further k-points): 19 s on 16 vCPUs (Intel Xeon).", "Together these used 13 vCPU-minutes."]}}